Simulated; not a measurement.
{"formula": "Sr2LaFe3O9", "space_group": "P-3m1", "property": "electric field gradients and quadrupole couplings", "method": {"name": "r²SCAN+U (U = 2.5 eV on Fe)", "program": "dft", "known_error": "In our tests on 74 crystals, none a known magnet or with a U, 83 quadrupole couplings lay typically 10% from the measured ones, but small ones can be far off, and in four salts with nearly degenerate d orbitals Fe's Mössbauer splittings were mostly 1.6 to 3 times too large."}, "notes": ["The gradients are for atoms at rest. Vzz is the tensor's principal value of largest size. A coupling is the size of eQVzz/h, for the isotope's tabulated quadrupole moment Q (Stone, IAEA, INDC(NDS)-0833, 2021). A site's number counts its element's sites in the structure's order.", "The remaining notes are on the crystal's structure and ground state.", "In our tests on oxides, the gap in r²SCAN with a U missed measured ones by 0.5 eV on average, and was about as often too wide as too narrow.", "r²SCAN+U can choose the wrong magnetic order, or give one to a crystal that really has none."], "caution": "The crystal's structure or ground state is in some doubt; see the notes after the results.", "structure": {"cell": {"a": 5.478, "c": 6.712}, "sites": [["Sr", "2d", "1/3", "2/3", 0.3353], ["La", "1a", 0, 0, 0], ["Fe", "1b", 0, 0, 0.5], ["Fe", "2d", "1/3", "2/3", 0.8296], ["O", "3e", 0.5, 0, 0], ["O", "6i", 0.1655, 0.8345, 0.675]], "relaxed_in": "r²SCAN+U (U = 2.5 eV on Fe)", "starting_structure": "a calculated one from the Materials Project"}, "values": {"sites": {"Sr": {"Vzz_1e21_V_per_m2": 1.23, "asymmetry": 0.0, "isotope": "87Sr", "quadrupole_coupling_size_MHz": 9.11, "highest_NQR_line_MHz": 1.52}, "La": {"Vzz_1e21_V_per_m2": -4.16, "asymmetry": 0.0, "Vzz_axis": "along c", "isotope": "139La", "quadrupole_coupling_size_MHz": 20.7, "highest_NQR_line_MHz": 4.44}, "Fe1": {"Vzz_1e21_V_per_m2": -0.63, "asymmetry": 0.0}, "Fe2": {"Vzz_1e21_V_per_m2": 1.02, "asymmetry": 0.0}, "O1": {"Vzz_1e21_V_per_m2": 10.8, "asymmetry": 0.25, "isotope": "17O", "quadrupole_coupling_size_MHz": 6.68, "highest_NQR_line_MHz": 1.98}, "O2": {"Vzz_1e21_V_per_m2": 11.1, "asymmetry": 0.15, "isotope": "17O", "quadrupole_coupling_size_MHz": 6.88, "highest_NQR_line_MHz": 2.05}}}, "ground_state": {"method": "r²SCAN+U", "program": "dft", "energy_above_hull_meV_per_atom": 2, "magnetic_order": "antiferromagnetic", "kind_of_order_is_decided_in_this_method": false}, "notes_on_the_results": {"notes": ["The gradients are those of the magnetic state, whose order, uneven filling of the orbitals or slight distortion can give a site a gradient or an asymmetry that the structure's symmetry forbids. Where it makes a site's atoms differ, the largest is given. Vzz runs from +0.77 to +1.23 at Sr, from +0.62 to +1.02 at Fe2 and from +6.6 to +11.1 at O2. An NQR line leaves out the hyperfine field of that order, which would split it.", "The remaining notes are on the crystal's structure and ground state.", "The magnetic order is undecided, since a last start reached a state below the one that is given, and no other orders were tried there.", "Relaxed from bonds that are long and short in turn from ion to ion, which the starting structure's symmetry forbids, the crystal reaches a state with opposed spins that lies 15.6 meV per Fe below the state that is given, with a gap of about 0.3 eV. That shifts atoms by up to 0.21 Å, and the gain includes any tilts or other moves that come with it. So it would distort, and the values are the undistorted crystal's.", "In its magnetic order, a distortion shifts atoms by up to 0.04 Å, which is averaged out in the structure that is given.", "The electrons with a U may settle in several states, and this is the lowest that a search found in this cell."]}, "run_times": {"this_property": ["r²SCAN+U single point with electric field gradients (30 atoms, 144 k-points, spin-polarised): 34 s on 16 vCPUs (AMD EPYC)."]}}